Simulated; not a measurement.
{"formula": "KNiCl3", "space_group": "P6_3cm", "property": "dielectric response", "method": {"name": "r²SCAN+U (U = 2.4 eV on Ni) finite displacements for the vibrations and the Born charges, by forces and Berry phases, and HSE06 perturbation theory for the electronic permittivity, at 0 K, in its magnetic order and averaged over that order's domains", "program": "dft", "known_error": "In our tests of this method on magnetic insulators in which HSE06 gave a value, most of them with a U, the electronic permittivity was typically 5% from the measured one (12 crystals, whose mean errors reached 10%), and the static one typically 7% (15, many measured at room temperature, whose mean errors reached 21%)."}, "notes": ["Perturbation theory here doesn't take r²SCAN with spin, so the electronic permittivity is HSE06's, on the same structure.", "The indices and the reflectance, at normal incidence, hold well below the gap and above the vibrations, and the polarisability is by Clausius and Mossotti's relation. A single permittivity is a mean over directions, and the single index and the reflectance follow from the mean electronic permittivity. The principal indices are listed lowest first, and the birefringence is their spread.", "Tensors have x along a and y in the plane of a and b, and a Born tensor is that of the atom at its site's listed position, with a row for each direction of the field. An element's sites are numbered in the structure's order.", "The listed frequencies are harmonic, at Γ and transverse, with each degenerate set given once. Stability away from Γ wasn't calculated.", "The static permittivity is for a cell that keeps its shape, so it leaves out any part from a piezoelectric strain.", "The remaining notes are on the crystal's structure and ground state.", "In our tests on five chlorides and bromides, the gap in r²SCAN with a U was up to 1.5 eV too narrow.", "r²SCAN+U can choose the wrong magnetic order, or give one to a crystal that really has none."], "caution": "Some of these results are doubtful; see the notes after them.", "values": {"static_permittivity": 8.63, "electronic_permittivity": 2.88, "ionic_permittivity": 5.75, "refractive_index": 1.7, "principal_refractive_indices": [1.662, 1.662, 1.763], "birefringence": 0.101, "reflectance_below_the_gap": 0.067, "electronic_polarisability_Å3_per_formula_unit": 11.1, "static_permittivity_tensor": [[8.44, 0, 0], [0, 8.44, 0], [0, 0, 9.0]], "electronic_permittivity_tensor": [[2.76, 0, 0], [0, 2.76, 0], [0, 0, 3.11]], "born_charges_e": [{"site": "K", "mean": 1.29, "tensor": [[1.33, 0, -0.07], [0, 1.34, 0], [-0.03, 0, 1.21]]}, {"site": "Ni1", "mean": 1.78, "tensor": [[1.43, 0, 0], [0, 1.43, 0], [0, 0, 2.46]]}, {"site": "Ni2", "mean": 1.77, "tensor": [[1.42, 0.01, 0], [-0.01, 1.42, 0], [0, 0, 2.47]]}, {"site": "Cl1", "mean": -1.02, "tensor": [[-1.24, 0, 0.07], [0, -0.61, 0], [0.06, 0, -1.22]]}, {"site": "Cl2", "mean": -1.02, "tensor": [[-0.76, -0.26, 0.03], [-0.26, -1.07, 0.04], [0.02, 0.04, -1.23]]}], "infrared_active_frequencies_cm-1": [37, 51, 55, 64, 80, 94, 116, 122, 133, 136, 140, 144, 170, 173, 196, 198, 201, 205, 255, 273, 273, 279], "permittivity_that_each_adds": [0.03, 1.61, 0.0, 1.08, 1.25, 0.42, 0.04, 0.0, 0.01, 0.02, 0.0, 0.04, 0.01, 0.04, 0.5, 0.3, 0.0, 0.0, 0.38, 0.0, 0.0, 0.0], "other_optical_frequencies_cm-1": [11, 18, 41, 46, 52, 61, 61, 71, 79, 93, 95, 107, 110, 117, 127, 132, 137, 137, 139, 171, 187, 188, 192, 195, 199, 201, 203, 207, 231, 233, 235, 271, 274, 274, 276, 290], "highest_polar_longitudinal_frequency_cm-1": 284}, "structure": {"cell": {"a": 11.813, "c": 5.988}, "sites": [["K", "6c", 0.3355, 0, 0], ["Ni", "2a", 0, 0, 0.1587], ["Ni", "4b", "1/3", "2/3", 0.3157], ["Cl", "6c", 0.1604, 0, 0.4058], ["Cl", "12d", 0.1737, 0.5056, 0.5677]], "relaxed_in": "r²SCAN+U (U = 2.4 eV on Ni)", "starting_structure": "a measured one from the Crystallography Open Database"}, "ground_state": {"method": "r²SCAN+U", "program": "dft", "energy_above_hull_meV_per_atom": 0, "magnetic_order": "antiferromagnetic"}, "notes_on_the_results": {"notes": ["Of the 5.75 that the ions add to the mean permittivity, 1.61 comes from the vibration at 51 cm⁻¹ (kinetic energy 90% K), 1.25 from that at 80 cm⁻¹ (82% K and 14% Cl) and 1.08 from that at 64 cm⁻¹ (84% K). The polar vibrations' mean frequency, weighted by what each adds and taken over inverse squares, is 70 cm⁻¹.", "The lowest optical vibration's kinetic energy is 100% Cl, and the highest one's 60% Cl and 40% Ni.", "The lowest frequency is too near zero to tell whether the crystal would distort, since for such a vibration a real one under 20 cm⁻¹ can't be told from an imaginary one.", "For comparison, the crystal was relaxed again and calculated wholly in PBEsol, with a U of 6.2 eV on Ni. Its volume there is 2.4% smaller. Its gap on the k-mesh is then 3.09 eV. That gives a mean electronic permittivity of 3.14 and a static one of 10.0, with the lowest vibration at 11i cm⁻¹. That relaxation, and any run in PBEsol with phonons or Berry phases, count in this record's times, but not in its values.", "The remaining notes are on the crystal's structure and ground state.", "In rougher runs, whose k-points may differ, another magnetic order lies only 2.3 meV per Ni above the one that is given, and has a gap in r²SCAN+U that is about 0.3 eV narrower."]}, "run_times": {"this_property": ["r²SCAN+U finite-difference Γ-point phonons with their ground state (30 atoms, 16 k-points, spin-polarised): 21 min on 16 vCPUs (Intel Xeon).", "r²SCAN+U single point with Berry-phase polarisation, 31 runs (30 atoms, 16 k-points, spin-polarised): 16 s to 1.8 min each on 16 vCPUs, summing to 17 min.", "HSE06 single point (30 atoms, 12 k-points, spin-polarised): 2.5 min on 16 vCPUs (Intel Xeon).", "HSE06 DFPT permittivity and Born charges with their ground state (30 atoms, 12 k-points, further k-points of its own for the field's response, spin-polarised): 12 min on 32 vCPUs (Intel Xeon).", "PBEsol+U single point (30 atoms, 16 k-points, spin-polarised): 23 s on 4 vCPUs (AMD EPYC).", "PBEsol+U single point (30 atoms, 112 k-points, spin-polarised): 47 s on 16 vCPUs (AMD EPYC).", "PBEsol+U relaxation (30 atoms, 16 k-points, spin-polarised, 5 steps): 19 s on 16 vCPUs (AMD EPYC).", "PBEsol+U single point with band energies, 2 runs (30 atoms, 112 k-points, spin-polarised): 63 s (bands at 35 k-points) and 85 s (bands at 51 k-points) on 16 vCPUs (AMD EPYC).", "PBEsol+U DFPT Γ-point phonons, permittivity and Born charges with their ground state (30 atoms, 16 k-points, further k-points of its own for the field's response, spin-polarised): 7.0 min on 16 vCPUs (Intel Xeon).", "Together these used 20 vCPU-hours."]}}